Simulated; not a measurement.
{"formula": "Bi2(SO4)3", "space_group": "C2/c", "property": "effective masses", "method": {"name": "r²SCAN without spin–orbit coupling or phonons, as the bare bands' conductivity masses, averaged over each edge's carriers at 300 K", "program": "The DFT code and BoltzTraP2 26.3.1", "known_error": "Without spin–orbit coupling, masses in compounds of Tl, Pb, Bi, Po or At can be far off, and in our tests on two lead chalcogenides were about four times the measured ones or more."}, "notes": ["A carrier's mass is the harmonic mean over directions.", "The distance to the next band is the least at one k-point, among the states within 0.1 eV of the edge.", "Spin–orbit coupling on its heavy atoms can change the masses markedly.", "Coordinates of k are in the reciprocal axes of the conventional cell.", "The remaining notes are on the crystal's structure and ground state.", "A crystal with this formula and space group has been made, but this one began from another, predicted structure, and needn't have the same arrangement of atoms.", "With spin–orbit coupling a gap in r²SCAN is usually too narrow, so it needn't be nearer the real one than the gap without."], "values": {"electron_mass_mₑ": 1.8, "electron_masses_by_direction_mₑ": {"at 10° from c": 1.2, "along b": 1.4, "at 10° from the normal to the bc plane": 8.4}, "electron_density_of_states_mass_mₑ": 2.3, "effective_density_of_conduction_states_at_300_K_per_cm3": 8.7e+19, "conduction_bottom_at": "zone-boundary point k = (1, 0, 0)", "distance_to_the_next_conduction_band_eV": 0.16, "hole_mass_mₑ": 2.2, "hole_masses_by_direction_mₑ": {"along b": 1.4, "at 7° from a": 2.1, "at 7° from the normal to the ab plane": 6.0}, "hole_density_of_states_mass_mₑ": 2.2, "effective_density_of_valence_states_at_300_K_per_cm3": 8.2e+19, "valence_top_at": "zone-boundary point k = (1, 0, 0)", "distance_to_the_next_valence_band_eV": 0.07}, "structure": {"cell": {"a": 15.948, "b": 9.319, "c": 9.717, "beta": 125.91}, "sites": [["Bi", "8f", 0.1099, 0.2507, 0.068], ["S", "4e", 0, 0.0256, 0.25], ["S", "8f", 0.1327, 0.398, 0.7518], ["O", "8f", 0.0538, 0.1154, 0.2004], ["O", "8f", 0.0591, 0.2809, 0.6425], ["O", "8f", 0.0796, 0.0635, 0.8957], ["O", "8f", 0.0833, 0.4614, 0.1845], ["O", "8f", 0.16, 0.3805, 0.9258], ["O", "8f", 0.2261, 0.3844, 0.7567]], "relaxed_in": "r²SCAN", "starting_structure": "a calculated one from the Alexandria database"}, "ground_state": {"method": "r²SCAN", "program": "dft", "energy_above_hull_meV_per_atom": 32, "magnetic_order": "none"}, "notes_on_the_results": {"notes": ["The remaining notes are on the crystal's structure and ground state.", "The crystal lies 32 meV per atom above another structure of this formula, one from the Materials Project in space group C2/c too but with its atoms arranged differently.", "Without spin–orbit coupling, a wide gap in r²SCAN of an oxide of Bi is typically within about 10% of the measured edge of absorption."]}, "run_times": {"this_property": ["r²SCAN single point with band energies, 5 runs (34 atoms, 16 k-points): from 17 s (bands at 32 k-points) to 99 s (bands at 320 k-points) on 16 vCPUs (AMD EPYC), summing to 5.6 min.", "BoltzTraP2, band interpolation and Boltzmann transport (34 atoms, 8 bands, 497 irreducible k-points): 5 s on 4 vCPUs (Intel Xeon).", "Together these used 90 vCPU-minutes."]}}